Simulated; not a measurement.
{"material": "amorphous SiO₂/largely crystalline HfO₂ with an oxide layer of 50% Na and 50% Ti", "family": "dipole layers between amorphous silica and largely crystalline hafnia", "design": {"dopant": "Ti", "codopant": "Na", "share": 50}, "added_cations_1e14_per_cm2": {"Na": 3.63, "Ti": 3.63}, "method": "Learned potentials made this structure. NEP89 quenched the two films, and PET-MAD relaxed them, and then, with every mass set to 25 u, melted the middle of the stack at 5000 K, held it at 3200 K for 4.5 ps, cooled it to 1400 K in 9 ps and then to 100 K, and relaxed it. r²SCAN at 500 eV (PAW, Γ point, dipole correction) then relaxed it for up to 12 steps, towards 0.12 eV/Å. Atoms tagged 0 stayed where the potentials put them, and those tagged 2 moved as one body. The undoped stacks' and crystalline oxides' values were calculated beforehand in the DFT code, with the same PAW files. A threshold shift is the vacuum step of a blank, which is the same stack with a layer of HfO₂, less this stack's.", "check_against_measurements": "This method missed its check: for six elements, differences between mean shifts were 0.32 V off, where 0.25 was allowed and predicting no change gives 0.44. That supports a large change's direction, and not its size. The other quantities are unchecked. No measured shift was compared for Na. Measured with Ti alone, in other stacks: about +0.25 V for 1 nm of its oxide (Maeng et al., Applied Physics Letters 96, 082905, 2010).", "limits": "There is no silicon channel, gate metal or fixed charge, and the layer was put at the interface by hand. The potentials have no explicit long-range electrostatics. PET-MAD's energies favour large dipoles more than r²SCAN's do, so it probably exaggerates differences between layers. The slab's free faces can set its gap. The melt's height is fixed by an assumed volume for each oxide, which the added thickness mostly repeats.", "note": "This is one small glass. Its step scatters from glass to glass by 0.6 to 1.2 V, depending on the layer, so only the mean of many is a prediction. A state's shares are as the DFT code divides it among the atoms, and another division would give other shares.", "zero_of_the_shifts": "The blank only adds HfO₂ to HfO₂, which should shift nothing, yet its vacuum step lies 0.26 ± 0.05 V from that of the stack with no layer, for an unknown cause. So the zero of these shifts is unsure by about that much, and those from the blank were mostly more negative than the measured ones.", "threshold_shift_of_all_cells_V": {"mean": -0.97, "standard_error": 0.075, "cells": 127, "mean_from_the_stack_with_no_layer": -0.704}, "r2SCAN": {"vacuum_step_hafnia_less_silica_eV": -1.324, "slab_gap_eV": 2.748, "highest_filled_state_shares": {"O": 0.95, "Si": 0.04, "Hf": 0.0, "Na": 0.01, "Ti": 0.0}, "lowest_empty_state_shares": {"O": 0.2, "Si": 0.01, "Hf": 0.02, "Na": 0.0, "Ti": 0.77}, "threshold_shift_V": -0.467, "largest_force_left_eV_per_angstrom": 0.091, "dopants": {"Na": {"effective_coordination_number": 4.55, "oxygen_bond_angstrom": 2.384, "share_of_its_oxygens_on_Si": 0.67, "share_of_its_oxygens_on_Hf": 0.5}, "Ti": {"effective_coordination_number": 4.3, "oxygen_bond_angstrom": 1.883, "share_of_its_oxygens_on_Si": 0.47, "share_of_its_oxygens_on_Hf": 0.47}}, "Si_O_Si_bridges": 40, "oxygens_on_one_Si": 16, "O_O_bonds": 0}, "structure_from_the_learned_potentials": {"cell_angstrom": [10.5, 10.5, 28.0], "elements": "O O Si O Si O Si O O O O Si O Si O O Si O O O O O O Si O O O O Si O O O Si Si Si O O Si O O Si O Si O O Si Si O O Si O Si Si O Si Si O O O O O O O O O O O Si O O Si Si Hf O O Hf O Hf Hf O O O O O O Hf O Hf O O O O O Hf Hf O Hf Hf O O Hf Hf O O Hf Hf Hf O O Hf O Hf O O O O O O Hf Hf O O O Hf O Hf O O O O O O O O O O O O Hf O O O Hf Hf O O O O O O Na Na O Na O Ti Ti Ti O Na O Ti", "tags": "111000110001001010101111110011110111101001001100010100001011100110110101222222112212222211212222122111211211212111222212121211211121111121121121111111111111111111", "positions_angstrom": [[7.723, 3.081, 10.123], [3.057, 5.654, 9.644], [10.124, 5.068, 11.975], [10.055, 2.446, 8.8], [4.059, 4.326, 5.85], [10.076, 6.903, 7.642], [2.021, 5.74, 13.206], [9.893, 2.278, 11.513], [9.13, 8.247, 5.763], [6.52, 6.773, 7.605], [8.006, 0.011, 5.695], [2.438, 6.936, 10.364], [5.602, 4.932, 5.784], [1.937, 6.441, 5.542], [8.067, 8.098, 9.705], [5.473, 0.71, 6.433], [4.207, 1.563, 13.99], [7.048, 4.171, 7.837], [7.461, 10.124, 14.7], [9.766, 10.467, 7.548], [8.778, 0.224, 9.914], [3.08, 8.37, 10.03], [1.04, 7.22, 9.601], [3.982, 1.63, 9.08], [5.316, 4.51, 9.574], [1.123, 4.58, 12.476], [3.003, 5.303, 5.004], [2.064, 6.485, 7.168], [0.639, 2.159, 15.869], [0.155, 3.224, 14.746], [5.519, 2.111, 8.879], [6.844, 2.905, 16.964], [3.913, 1.186, 6.277], [8.445, 9.351, 10.736], [6.474, 3.418, 9.13], [3.47, 2.947, 13.714], [10.143, 6.674, 12.025], [9.46, 9.825, 6.058], [9.033, 4.496, 13.028], [7.665, 1.368, 7.89], [1.809, 9.397, 5.8], [5.53, 8.288, 9.664], [6.841, 5.403, 6.782], [6.835, 9.361, 7.809], [9.703, 9.153, 11.742], [9.43, 3.086, 10.252], [6.793, 7.977, 8.664], [0.389, 10.054, 5.274], [3.007, 0.001, 5.567], [4.394, 9.213, 10.333], [3.948, 2.685, 5.558], [3.779, 4.413, 8.981], [1.074, 7.456, 8.003], [0.328, 6.162, 5.237], [9.141, 1.09, 8.564], [9.542, 6.713, 6.115], [4.404, 8.865, 14.3], [3.537, 4.511, 7.331], [4.126, 0.264, 9.945], [4.485, 9.22, 11.977], [9.835, 4.657, 10.433], [3.166, 1.264, 7.722], [1.465, 8.93, 7.362], [1.041, 6.602, 14.206], [2.57, 6.639, 11.943], [2.218, 7.992, 5.038], [2.135, 2.453, 16.467], [9.105, 3.722, 14.454], [8.254, 5.712, 6.002], [3.213, 2.981, 9.595], [6.946, 0.243, 6.939], [3.318, 9.394, 13.218], [9.849, 8.97, 22.558], [2.845, 2.473, 20.99], [8.094, 4.877, 22.985], [8.097, 1.062, 21.47], [9.843, 2.475, 20.987], [4.596, 1.062, 21.473], [6.982, 5.086, 16.451], [9.285, 9.194, 16.934], [2.845, 7.72, 20.973], [1.097, 10.114, 22.99], [7.747, 1.281, 19.317], [8.1, 10.119, 22.991], [9.847, 5.193, 21.17], [6.347, 8.971, 22.562], [6.345, 10.447, 21.181], [1.098, 6.308, 21.453], [4.714, 1.249, 19.301], [0.666, 0.677, 15.259], [4.593, 10.118, 22.996], [6.3, 5.121, 18.304], [9.852, 7.721, 20.97], [2.847, 3.726, 22.571], [6.346, 3.729, 22.566], [8.094, 2.433, 22.942], [2.858, 1.956, 18.534], [9.845, 3.727, 22.569], [9.848, 10.447, 21.175], [9.45, 8.224, 14.441], [6.657, 1.45, 15.52], [6.333, 10.363, 18.816], [4.598, 2.431, 22.946], [1.516, 8.66, 15.849], [6.322, 7.181, 18.8], [1.097, 1.062, 21.469], [10.227, 2.867, 18.96], [1.356, 6.536, 19.408], [1.097, 7.672, 22.929], [9.549, 7.87, 18.696], [1.097, 4.871, 22.987], [2.767, 5.339, 18.489], [4.404, 6.368, 19.377], [4.889, 8.847, 18.765], [6.347, 5.194, 21.165], [8.1, 7.678, 22.924], [6.342, 2.473, 20.986], [2.848, 5.191, 21.173], [2.732, 8.468, 19.0], [8.097, 6.311, 21.451], [3.25, 5.359, 14.116], [4.598, 4.875, 22.987], [8.091, 2.46, 14.456], [2.846, 8.969, 22.561], [8.511, 3.85, 19.027], [3.584, 3.902, 15.582], [1.092, 2.428, 22.943], [3.921, 3.646, 17.935], [7.08, 7.189, 16.737], [2.845, 7.278, 17.45], [6.349, 7.724, 20.972], [3.111, 0.489, 13.472], [10.124, 2.019, 17.141], [1.055, 1.307, 19.377], [8.188, 6.499, 19.387], [5.399, 4.773, 15.404], [4.6, 7.678, 22.924], [7.656, 8.864, 18.918], [6.735, 3.185, 18.958], [2.847, 10.446, 21.177], [10.351, 6.789, 17.133], [1.451, 3.788, 18.881], [4.597, 6.31, 21.452], [0.733, 10.028, 16.915], [0.746, 9.017, 18.799], [6.299, 0.066, 16.905], [4.61, 1.84, 15.582], [6.844, 7.85, 13.997], [8.718, 4.772, 15.602], [7.182, 9.668, 11.755], [1.308, 2.174, 12.686], [5.13, 6.388, 13.739], [5.698, 1.034, 13.543], [4.197, 9.378, 16.437], [2.647, 10.422, 17.814], [0.08, 8.143, 12.991], [6.253, 9.36, 13.369], [1.317, 6.846, 16.136], [2.202, 5.148, 16.503], [7.985, 1.453, 12.32], [1.826, 8.898, 12.934], [8.121, 8.558, 15.541]]}, "structure_after_r2SCAN": {"cell_angstrom": [10.5, 10.5, 28.0], "elements": "O O Si O Si O Si O O O O Si O Si O O Si O O O O O O Si O O O O Si O O O Si Si Si O O Si O O Si O Si O O Si Si O O Si O Si Si O Si Si O O O O O O O O O O O Si O O Si Si Hf O O Hf O Hf Hf O O O O O O Hf O Hf O O O O O Hf Hf O Hf Hf O O Hf Hf O O Hf Hf Hf O O Hf O Hf O O O O O O Hf Hf O O O Hf O Hf O O O O O O O O O O O O Hf O O O Hf Hf O O O O O O Na Na O Na O Ti Ti Ti O Na O Ti", "tags": "111000110001001010101111110011110111101001001100010100001011100110110101222222112212222211212222122111211211212111222212121211211121111121121121111111111111111111", "positions_angstrom": [[7.71, 3.113, 10.11], [3.058, 5.68, 9.642], [10.105, 5.168, 11.878], [10.055, 2.446, 8.8], [4.059, 4.326, 5.85], [10.076, 6.903, 7.642], [1.988, 5.84, 13.146], [9.872, 2.356, 11.5], [9.13, 8.247, 5.763], [6.52, 6.773, 7.605], [8.006, 0.011, 5.695], [2.444, 6.981, 10.333], [5.602, 4.932, 5.784], [1.937, 6.441, 5.542], [8.058, 8.12, 9.715], [5.473, 0.71, 6.433], [4.181, 1.709, 13.917], [7.048, 4.171, 7.837], [7.438, 10.269, 14.633], [9.766, 10.467, 7.548], [8.762, 0.258, 9.91], [3.084, 8.405, 9.957], [1.034, 7.235, 9.595], [3.977, 1.653, 9.072], [5.307, 4.527, 9.569], [1.099, 4.688, 12.398], [3.003, 5.303, 5.004], [2.064, 6.485, 7.168], [0.592, 2.357, 15.797], [0.113, 3.415, 14.669], [5.507, 2.139, 8.851], [6.823, 3.101, 16.872], [3.913, 1.186, 6.277], [8.409, 9.396, 10.728], [6.459, 3.438, 9.125], [3.418, 3.073, 13.634], [10.138, 6.771, 11.951], [9.46, 9.825, 6.058], [8.989, 4.618, 12.912], [7.665, 1.368, 7.89], [1.809, 9.397, 5.8], [5.528, 8.297, 9.658], [6.841, 5.403, 6.782], [6.835, 9.361, 7.809], [9.671, 9.237, 11.726], [9.42, 3.133, 10.218], [6.793, 7.977, 8.664], [0.389, 10.054, 5.274], [3.007, 0.001, 5.567], [4.392, 9.238, 10.304], [3.948, 2.685, 5.558], [3.771, 4.431, 8.979], [1.074, 7.456, 8.003], [0.328, 6.162, 5.237], [9.141, 1.09, 8.564], [9.542, 6.713, 6.115], [4.383, 8.998, 14.272], [3.537, 4.511, 7.331], [4.144, 0.294, 9.932], [4.455, 9.271, 11.945], [9.828, 4.707, 10.346], [3.166, 1.264, 7.722], [1.465, 8.93, 7.362], [1.019, 6.71, 14.143], [2.578, 6.741, 11.913], [2.218, 7.992, 5.038], [2.086, 2.65, 16.401], [9.058, 3.879, 14.352], [8.254, 5.712, 6.002], [3.208, 2.998, 9.599], [6.946, 0.243, 6.939], [3.294, 9.505, 13.177], [9.83, 9.208, 22.477], [2.827, 2.711, 20.908], [8.076, 5.115, 22.903], [8.079, 1.301, 21.388], [9.825, 2.713, 20.905], [4.578, 1.301, 21.391], [6.943, 5.265, 16.365], [9.272, 9.377, 16.838], [2.827, 7.959, 20.891], [1.078, 10.353, 22.909], [7.722, 1.493, 19.238], [8.082, 10.357, 22.909], [9.829, 5.432, 21.089], [6.329, 9.21, 22.481], [6.327, 10.686, 21.099], [1.08, 6.546, 21.371], [4.698, 1.472, 19.22], [0.637, 0.876, 15.181], [4.575, 10.356, 22.914], [6.27, 5.324, 18.223], [9.834, 7.959, 20.889], [2.829, 3.964, 22.489], [6.328, 3.968, 22.484], [8.076, 2.671, 22.86], [2.832, 2.15, 18.459], [9.827, 3.965, 22.487], [9.83, 10.686, 21.093], [9.437, 8.322, 14.391], [6.632, 1.626, 15.445], [6.315, 10.561, 18.746], [4.58, 2.669, 22.865], [1.466, 8.846, 15.755], [6.303, 7.383, 18.711], [1.078, 1.3, 21.387], [10.2, 3.086, 18.879], [1.364, 6.763, 19.323], [1.078, 7.91, 22.847], [9.53, 8.079, 18.609], [1.079, 5.109, 22.905], [2.754, 5.543, 18.404], [4.377, 6.588, 19.293], [4.868, 9.057, 18.69], [6.328, 5.432, 21.083], [8.081, 7.917, 22.842], [6.324, 2.712, 20.904], [2.83, 5.429, 21.091], [2.714, 8.667, 18.911], [8.079, 6.55, 21.369], [3.22, 5.464, 14.048], [4.58, 5.113, 22.905], [8.063, 2.604, 14.365], [2.828, 9.208, 22.479], [8.478, 4.057, 18.942], [3.551, 4.055, 15.509], [1.074, 2.666, 22.862], [3.897, 3.839, 17.856], [7.058, 7.375, 16.665], [2.831, 7.486, 17.35], [6.33, 7.962, 20.89], [3.108, 0.605, 13.41], [10.076, 2.221, 17.063], [1.026, 1.525, 19.292], [8.168, 6.718, 19.307], [5.366, 4.94, 15.335], [4.582, 7.916, 22.842], [7.637, 9.071, 18.818], [6.698, 3.394, 18.869], [2.828, 10.684, 21.095], [10.32, 6.959, 17.061], [1.419, 4.01, 18.792], [4.579, 6.548, 21.37], [0.703, 10.222, 16.828], [0.718, 9.229, 18.717], [6.282, 0.262, 16.835], [4.581, 2.01, 15.509], [6.833, 7.983, 13.942], [8.653, 4.954, 15.47], [7.128, 9.756, 11.696], [1.288, 2.265, 12.647], [5.058, 6.598, 13.741], [5.67, 1.177, 13.477], [4.182, 9.572, 16.381], [2.624, 10.613, 17.739], [0.067, 8.231, 12.949], [6.224, 9.485, 13.328], [1.286, 7.038, 16.07], [2.195, 5.349, 16.428], [7.894, 1.579, 12.229], [1.81, 9.004, 12.887], [8.099, 8.705, 15.474]]}, "run_times": ["melt and quench of 2 cells with the learned potential PET-MAD, 64 runs (162 atoms): 1,758 to 5,861 s each on 4 vCPUs (AMD EPYC, Intel Xeon).", "r²SCAN relaxation, 127 runs (162 atoms): 90 to 885 s each on 16 vCPUs (AMD EPYC, Intel Xeon).", "HSE06 single point, 4 runs (162 atoms): 445 to 780 s each on 16 vCPUs (AMD EPYC, Intel Xeon)."]}